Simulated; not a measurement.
{"formula": "HgIn4As4Se", "space_group": "R3m", "property": "point defect", "of": {"defect": "C on As's site", "site": ["As", "3a", 0, 0, 0.2471]}, "method": {"name": "r²SCAN+rVV10 supercell at one k-point, searched from several starting structures in PBEsol, corrected for its size, and set against HSE06's band edges", "program": "VASP 6.6.1, with our DFT code for the band edges and the permittivity, and pydefect 0.10.1 for the correction", "known_error": "Twenty-four acceptors' levels were 0.26 eV from measured ones on average, and mostly too deep; formation energies were 0.5 eV off for Schottky and Frenkel pairs, nearly all in halides, and a like calculation of neutral oxygen vacancies was 0.8 eV off; those tests had no host whose gap r²SCAN closes."}, "caution": "Some of these results are doubtful; see the notes after them.", "structure": {"cell": {"a": 4.304, "c": 52.931}, "sites": [["Hg", "3a", 0, 0, 0], ["In", "3a", 0, 0, 0.1972], ["In", "3a", 0, 0, 0.3978], ["In", "3a", 0, 0, 0.5965], ["In", "3a", 0, 0, 0.7975], ["As", "3a", 0, 0, 0.0483], ["As", "3a", 0, 0, 0.2471], ["As", "3a", 0, 0, 0.4477], ["As", "3a", 0, 0, 0.8474], ["Se", "3a", 0, 0, 0.6458]], "relaxed_in": "r²SCAN+rVV10", "starting_structure": "a calculated one, made by putting other elements into a structure from the Materials Project or the Crystallography Open Database and relaxing it with the learned potential PET-OMat"}, "values": {"host_band_gap_eV": 0.3, "stable_charges": [0, -1], "transition_levels": [{"charges": "0/-1", "above_valence_band_eV": 0.03, "below_conduction_band_eV": 0.27, "kind": "shallow acceptor"}], "formation_energy_with_fermi_level_at_valence_band_top_eV": {"+1": 3.95, "0": 3.39, "-1": 3.42}, "formation_energy_with_fermi_level_in_mid_gap_eV": 3.27, "growth_for_these_energies": {"favours_the_defect": "most", "chemical_potentials_from_elements_at_0_K_eV": {"C": 0.0, "As": 0.0}, "in_equilibrium_with": ["the phases into which the crystal would decompose, in its place", "elemental As", "elemental C"]}}, "ground_state": {"method": "r²SCAN+rVV10", "program": "our DFT code", "energy_above_hull_meV_per_atom": 10, "magnetic_order": "none"}, "notes_on_the_results": {"notes": ["Charges from +1 to −1 were calculated, in a supercell of 70 atoms whose images lie 11.4 Å apart. There, at one mean-value k-point, away from Γ, VASP relaxed twelve defect structures with PBEsol, and then, with r²SCAN+rVV10, the best at each charge that the defect held. A relaxation stops, often at its first step in the second functional, once it is predicted to gain under 4 meV more in the first or 8 meV in the second, and that gain is counted. One that runs out of steps may have up to 50 meV left. The size correction (after Kumagai and Oba) uses a static permittivity of 14.5 to 15.3 by axis, from our DFT code's perturbation theory with r²SCAN. That functional gives this crystal next to no gap, so the permittivity is a rough one, from a coarse k-mesh that avoids the points of high symmetry. Of three sites it is on the one that is lowest at a charge of −1, by 0.21 and 0.33 eV in PBEsol. Its other charges were started only there, and on another site its levels may differ. Of the four sites that As has, only three were calculated.", "Aligned by the mean electrostatic potential, HSE06's valence-band top lies 0.15 eV below r²SCAN+rVV10's, and its conduction-band bottom 0.14 eV above r²SCAN+rVV10's, whose gap is 0.01 eV with the supercell's settings. Since its bands meet or nearly do, r²SCAN+rVV10's edges needn't be the same states as HSE06's, so whatever rests on them is rough. Spin–orbit coupling is left out, and may narrow that gap by up to a few tenths of an eV. Unless it is said below, a deep level stays put while those edges move, so its depth changes by that edge's shift.", "The level (0/−1) is shallow: no deeper state of its hole was found by a search that began in PBEsol, and a hydrogen-like model with a calculated band mass of 0.51 free-electron masses binds it by roughly 0.031 eV. No positive state was found to be stable in the gap (though the crossing (+1/−1) lies only 0.26 eV inside the valence band).", "At a charge of −1, it has 4 In at 2.23 Å, where As had 4 In at 2.63 Å.", "At a charge of +1 it or the atoms near it can rearrange, but the best such structure that was found misses being stable by 0.56 eV where it comes nearest: it has 4 In at 2.19 to 2.22 Å, where As had 4 In at 2.63 Å, and 2 Se atoms have moved 1.0 Å towards the defect's site, and two Se have formed a bond of 2.41 Å.", "These energies put the crystal 10 meV per atom above its competing phases of other formulas, which is within the functional's error, so it is taken as level with them, which narrows the chemical potentials' range or fixes them.", "With so narrow a gap in r²SCAN the bands are far from parabolic, so the band mass is rough, and so is a shallow level's depth. Only the nearest neighbours are listed, so longer bonds may be left out.", "The remaining notes are on the crystal's structure and ground state.", "The ground state's bands, in r²SCAN+rVV10, touch or overlap only slightly, and that functional can close a real gap."]}, "run_times": {"this_property": ["Our DFT code, r²SCAN single point, 2 runs (10 atoms): 14 s (49 k-points) and 35 s (361 k-points) on 4 vCPUs (AMD EPYC).", "Our DFT code, r²SCAN single point with band energies, 2 runs (10 atoms, 196 k-points): 16 s (bands at 88 k-points) and 42 s (bands at 280 k-points) on 16 vCPUs (AMD EPYC).", "Our DFT code, r²SCAN single point with band energies (10 atoms, 196 k-points, bands at 3 k-points): 23 s on 4 vCPUs (AMD EPYC).", "Our DFT code, HSE06 single point (10 atoms, 64 k-points): 71 s on 16 vCPUs (AMD EPYC).", "Our DFT code, HSE06 single point with band energies, 2 runs (10 atoms, 64 k-points, bands at 3 k-points): 86 s to 1.9 min each on 16 vCPUs (AMD EPYC).", "Our DFT code, r²SCAN single point with band energies (10 atoms, 100 k-points, bands at 4 k-points): 10 s on 4 vCPUs (AMD EPYC).", "Our DFT code, r²SCAN DFPT permittivity and Born charges with their ground state (10 atoms, 25 k-points): 10 min on 4 vCPUs (Intel Xeon Platinum 8488C).", "Our DFT code, r²SCAN DFPT Γ-point phonons with their ground state (10 atoms, 25 k-points): 34 min on 4 vCPUs (AMD EPYC).", "pydefect, finite-size charge corrections, 11 runs: 2 to 3 s each on 4 vCPUs (AMD EPYC), summing to 30 s.", "Its runs, timed or not, include those on the perfect crystal, and any on an element, but not those behind its hull of competing phases."]}}